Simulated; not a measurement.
{"formula": "BaSiH6", "space_group": "R-3m", "property": "effective masses", "method": {"name": "r²SCAN without spin–orbit coupling or phonons, as the bare bands' conductivity masses, averaged over each edge's carriers at 300 K", "program": "The DFT code and BoltzTraP2 26.3.1", "known_error": "In our tests against HSE06 with spin–orbit coupling, r²SCAN's mean masses were 8% off for the electrons of 12 semiconductors and 13% off for the holes of nine, which were mostly too light."}, "notes": ["A carrier's mass is the harmonic mean over directions.", "The distance to the next band is the least at one k-point, among the states within 0.1 eV of the edge.", "Coordinates of k are in the reciprocal axes of the conventional cell.", "The remaining notes are on the crystal's structure and ground state.", "The gap in r²SCAN is typically 20 to 30% too narrow, by our tests."], "caution": "The crystal's structure or ground state is in some doubt; see the notes after the results.", "structure": {"cell": {"a": 6.861, "c": 6.567}, "sites": [["Ba", "3a", 0, 0, 0], ["Si", "3b", 0, 0, 0.5], ["H", "18h", 0.1074, 0.8926, 0.6451]], "relaxed_in": "r²SCAN", "starting_structure": "a calculated one from the Alexandria database"}, "values": {"electron_mass_mₑ": 0.36, "electron_masses_by_direction_mₑ": {"in the ab plane": 0.29, "along c": 0.78}, "electron_density_of_states_mass_mₑ": 0.4, "effective_density_of_conduction_states_at_300_K_per_cm3": 6.2e+18, "conduction_bottom_at": "Γ", "distance_to_the_next_conduction_band_eV": 1.96, "hole_mass_mₑ": 0.99, "hole_masses_by_direction_mₑ": {"in the ab plane": 0.98, "along c": 1.0}, "hole_density_of_states_mass_mₑ": 2.0, "effective_density_of_valence_states_at_300_K_per_cm3": 7.2e+19, "valence_top_at": "zone-boundary point k = (0.5, 0, 0.5)", "distance_to_the_next_valence_band_eV": 0.3}, "ground_state": {"method": "r²SCAN", "program": "dft", "energy_above_hull_meV_per_atom": 18, "magnetic_order": "none"}, "notes_on_the_results": {"notes": ["The remaining notes are on the crystal's structure and ground state.", "The crystal lies 18 meV per atom above another structure of this formula, one from our own calculations in space group C2/c."]}, "run_times": {"this_property": ["r²SCAN single point with band energies, 6 runs (8 atoms, 5×5×5 k-mesh): from 3 s (bands at 70 k-points) to 6 s (bands at 320 k-points) on 4 vCPUs (AMD EPYC), summing to 28 s.", "BoltzTraP2, band interpolation and Boltzmann transport (8 atoms, 3 bands, 596 irreducible k-points): 26 s on 4 vCPUs (Intel Xeon).", "Together these used 3.6 vCPU-minutes."]}}